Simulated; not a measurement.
{"formula": "MoSBr", "space_group": "F-43m", "property": "large polarons", "method": {"name": "r²SCAN, by Fröhlich's model and Feynman's solution of it, from the band masses, the Born charges and the vibrations at Γ", "program": "dft", "known_error": "In our tests on six simple semiconductors and halides, the electrons' coupling lay within 20% of the value that follows from measurements in five (listed by Devreese, arXiv:cond-mat/0004497) and was half of it in CuCl (whose measured phonon we took from memory), and holes, edges of d or f bands and compounds of Pb, Bi or Po weren't tested."}, "notes": ["Spin–orbit coupling is left out. Where an edge is made of the levels of Br, other than s levels, it can change that carrier's mass severalfold, and the other values change with the mass.", "Masses are in electron masses, at the polar phonons' energy from each band edge, and α is the Fröhlich coupling. The model leaves out short-range forces, which can trap a carrier whatever its α.", "Here k is in the reciprocal vectors of the cell that is given."], "caution": "Some of these results are doubtful; see the notes after them.", "values": {"electron_frohlich_coupling": 0.242, "electron_polaron_binding_meV": 5.3, "electron_polaron_mass_m_e": 0.76, "hole_frohlich_coupling": null, "hole_polaron_binding_meV": null, "hole_polaron_mass_m_e": null, "mean_longitudinal_polar_phonon_meV": 22}, "structure": {"cell": {"a": 10.027}, "sites": [["Mo", "16e", 0.0976, 0.0976, 0.0976], ["S", "16e", 0.8689, 0.8689, 0.8689], ["Br", "16e", 0.3718, 0.3718, 0.3718]], "relaxed_in": "r²SCAN", "starting_structure": "a calculated one from the Materials Project"}, "ground_state": {"method": "r²SCAN", "program": "dft", "energy_above_hull_meV_per_atom": 0, "magnetic_order": "none"}, "notes_on_the_results": {"notes": ["ε∞ is 7.53 and ε₀ is 8.23, and 1/ε∞ − 1/ε₀, as a mean over directions, is 0.0114. The longitudinal polar modes that screen most lie between 17 and 30 meV.", "Electrons, at X: the conductivity mass is 0.73, and α uses ⟨√m⟩² = 0.73. Summed over the polar modes, α is 0.24, and with a mean phonon of 22 meV the length √(ħ/2mω) is 15.4 Å. The polaron is bound by 5.3 meV, and its mass is 0.76.", "Holes, at a point near k = (0.67, 0.56, 0): the conductivity mass is 5.1, and α uses ⟨√m⟩² = 12. Summed over the polar modes, α is 0.97, and with a mean phonon of 22 meV the length √(ħ/2mω) is 3.9 Å. The polaron is bound by 21.5 meV, and its mass is 6.0. By direction and band, the masses run from about 5.0 to 73 or more, so one mass stands for them only roughly. So heavy a carrier, with so short a length, may really be a small polaron, which this model doesn't describe. None of these numbers for the holes counts as a value, since their band is so far from a parabola that the fitted conductivity mass may be far too light, and since in r²SCAN another valley at X, or a flat stretch of the band, lies within 0.05 eV of their edge, and the model leaves that out.", "With so narrow a calculated gap, ε∞ and a light band's mass can be far off, and the polarons' values with them.", "The remaining notes are on the crystal's structure and ground state.", "At its size, the gap in r²SCAN is typically 20 to 40% too narrow, by our tests, and can be under half the real one."]}, "run_times": {"this_property": ["r²SCAN DFPT Γ-point phonons, permittivity and Born charges with their ground state (12 atoms, 5×5×5 k-mesh, further k-points of its own for the field's response): 36 s on 16 vCPUs (AMD EPYC).", "r²SCAN single point with band energies, 4 runs (12 atoms, 4×4×4 k-mesh): from 8 s (bands at 1 k-point) to 23 s (bands at 56 k-points) on 4 vCPUs (AMD EPYC), summing to 48 s.", "r²SCAN single point with band energies (12 atoms, 4×4×4 k-mesh, bands at 197 k-points): 17 s on 16 vCPUs (AMD EPYC).", "Together these used 17 vCPU-minutes."]}}